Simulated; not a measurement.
{"material": "amorphous Si₅₉Mg₄₁ oxynitride with 21% N", "family": "silicate glasses and oxynitrides", "design": {"base": "Si", "second": "Mg", "second_percent": 41, "third": null, "third_percent": 0, "fourth": null, "fourth_percent": 0, "nitrogen": 21}, "nominal_atomic_percent": {"Mg": 16.81, "N": 12.39, "O": 46.61, "Si": 24.19}, "method": "One cell of this glass, which learned potentials quenched from the melt and DFT then relaxed. One cell's values scatter about the glass's. Springs kept the hot anions from pairing. So fast a quench leaves more disorder than a real glass has, and the composition may really crystallise or unmix. VASP then calculated the cells in r²SCAN+rVV10 at one k-point, without spin. A cell counts as relaxed if no force is over 0.15 eV/Å. A learned potential proposes how the ions follow a strain or a field, and directions in which it slides are pinned. That can leave one cell's modulus a fifth too high. The moduli are Voigt's averages, an upper bound. Neighbours are counted within 1.32 times the cation's usual distance to its three nearest anions, and their means are over the cations. The mean bond length averages each kind of bond's median. The formation energy is from the elements' crystals and molecules, whose runs had their own cutoff and k-meshes, with no correction. The electrons' responses are plain r²SCAN's. The spectrum is of independent electrons on a finer mesh, with the empty bands raised by HSE06's shift. Tauc's line is fitted where α is 30,000 to 200,000 per cm, and no gap is given where it ends well below the cells' lowest transitions. The index is at 633 nm, from ε∞ in a finite field, with that spectrum's dispersion.", "check_against_measurements": {"summary": "Against measurements on dense films and bulk glasses of oxides and oxynitrides, this method's mean error, and its root-mean-square error in a change, were: density 1% low and 5% (45 cases); Young's modulus 18% low and 21% (29 cases); index 1% high and 3% (34 cases); dielectric constant κ 3% low and 37% (76 cases); Tauc gap 13% low and 23% (31 cases, and 1 with no value). Over amorphous materials of all sorts, they were 1% high and 2% for 50 bond lengths, and 1% high and 13% for 53 coordination numbers. No formation energy or thermal conductivity was compared.", "properties": {"density": {"bar": "met", "least_change_taken_as_resolved": "12%"}, "Young's modulus": {"bar": "missed, with an error in a change of 21% (23% among films), against a bar of 11% and 64% for predicting no change", "least_change_taken_as_resolved": "26%"}, "refractive index": {"bar": "missed, with an error in a change of 4.1% among films, against a bar of 3.5% and 19% for predicting no change", "least_change_taken_as_resolved": "7%"}, "dielectric constant κ": {"bar": "missed, with an error in a change of 37% (45% among films), against a bar of 15% and 90% for predicting no change", "least_change_taken_as_resolved": "45%"}, "Tauc gap": {"bar": "missed, with an error in a change of 23%, against a bar of 9% and 39% for predicting no change", "least_change_taken_as_resolved": "26%"}, "mean bond length": {"bar": "missed, with an error in a change of 2.7% among films, against a bar of 2% and 22% for predicting no change", "least_change_taken_as_resolved": "4%"}, "mean coordination number": {"bar": "missed, with an error in a change of 13% (15% among films), against a bar of 10% and 69% for predicting no change", "least_change_taken_as_resolved": "17%"}}}, "atoms_in_the_cell": {"Mg": 16, "N": 12, "O": 46, "Si": 24}, "density_g_per_cm3": 2.725, "youngs_modulus_gpa": 100.221, "mean_coordination": 4.15, "mean_bond_length_angstrom": 1.817, "formation_energy_ev_per_atom": -2.564, "static_dielectric_constant": 7.113, "refractive_index": 1.656, "tauc_gap_ev": 5.431, "bulk_modulus_gpa": 80.539, "shear_modulus_gpa": 38.767, "electronic_dielectric_constant": 2.694, "hse06_gap_between_levels_at_gamma_ev": 4.13, "failures": [], "structure_from_the_learned_potential": {"cubic_cell_side_angstrom": 10.644, "positions_angstrom": {"Mg": [[10.409, 6.837, 6.54], [9.196, 0.74, 5.832], [3.476, 2.321, 3.379], [8.403, 4.62, 0.957], [1.763, 7.828, 3.857], [9.481, 4.311, 5.725], [2.758, 2.593, 8.86], [5.326, 4.615, 10.447], [5.882, 0.867, 5.407], [1.842, 7.84, 8.985], [7.973, 7.066, 9.422], [1.6, 2.092, 6.115], [6.487, 4.151, 3.866], [9.086, 9.287, 3.145], [7.381, 10.533, 8.092], [2.502, 6.188, 0.633]], "N": [[2.406, 6.382, 7.591], [0.098, 10.157, 9.548], [2.806, 3.649, 6.835], [1.184, 0.008, 1.465], [3.045, 9.005, 7.452], [2.377, 6.05, 2.937], [1.49, 1.426, 3.951], [9.492, 3.68, 10.188], [0.99, 7.819, 0.351], [1.114, 2.08, 10.23], [1.003, 4.717, 0.968], [5.084, 9.344, 9.559]], "O": [[9.503, 2.221, 2.867], [7.78, 1.477, 9.629], [6.789, 3.439, 0.547], [7.727, 6.4, 7.633], [2.761, 9.6, 3.423], [7.628, 1.045, 1.574], [8.052, 5.032, 2.888], [10.359, 6.457, 2.559], [5.488, 1.184, 0.018], [8.995, 6.441, 0.32], [7.544, 4.021, 5.582], [5.292, 5.258, 6.958], [5.142, 6.371, 3.327], [6.835, 2.233, 3.782], [1.659, 1.201, 7.807], [4.407, 4.004, 3.632], [8.393, 0.196, 4.049], [5.65, 10.233, 7.015], [3.536, 7.212, 10.033], [7.504, 1.418, 6.525], [7.748, 3.503, 8.073], [3.11, 0.435, 10.242], [3.685, 7.438, 5.223], [10.25, 2.417, 5.413], [4.538, 0.769, 3.959], [0.243, 4.889, 6.862], [4.461, 3.663, 8.926], [0.305, 9.428, 3.684], [5.423, 2.766, 6.603], [8.115, 7.704, 3.244], [6.319, 7.189, 5.535], [5.325, 8.969, 3.879], [4.574, 9.958, 1.578], [6.135, 6.54, 10.137], [10.454, 7.809, 8.244], [4.129, 5.128, 1.204], [9.871, 1.845, 8.23], [9.414, 6.104, 4.98], [1.231, 7.785, 5.67], [9.658, 8.899, 1.26], [2.992, 2.145, 1.588], [9.289, 10.047, 7.154], [8.212, 9.002, 9.153], [5.36, 7.641, 7.924], [1.482, 4.287, 9.066], [0.534, 4.054, 3.656]], "Si": [[1.729, 4.883, 7.503], [2.107, 1.232, 0.68], [0.413, 9.474, 0.474], [5.022, 7.592, 9.649], [2.62, 7.644, 6.514], [0.988, 5.17, 2.542], [0.524, 3.756, 10.342], [8.794, 6.329, 3.534], [8.038, 1.462, 3.097], [3.954, 5.333, 2.793], [6.908, 1.834, 0.35], [1.363, 10.521, 3.184], [10.152, 7.282, 1.014], [0.51, 1.069, 8.93], [5.13, 7.484, 4.496], [8.769, 2.715, 9.072], [4.62, 9.288, 7.825], [4.333, 10.027, 3.177], [4.575, 10.501, 0.048], [6.294, 6.535, 7.015], [7.071, 2.98, 6.692], [9.684, 9.201, 8.472], [0.133, 2.473, 3.844], [4.422, 3.932, 7.306]]}}, "structure_relaxed_by_dft": {"cubic_cell_side_angstrom": 10.623, "positions_angstrom": {"Mg": [[10.377, 6.834, 6.526], [9.191, 0.727, 5.815], [3.481, 2.347, 3.375], [8.377, 4.611, 0.954], [1.748, 7.826, 3.858], [9.454, 4.31, 5.718], [2.742, 2.604, 8.834], [5.31, 4.592, 10.431], [5.875, 0.861, 5.389], [1.846, 7.82, 8.97], [7.97, 7.048, 9.403], [1.595, 2.092, 6.092], [6.481, 4.118, 3.851], [9.057, 9.262, 3.125], [7.379, 10.519, 8.07], [2.495, 6.168, 0.629]], "N": [[2.417, 6.371, 7.571], [0.099, 10.138, 9.526], [2.796, 3.644, 6.819], [1.173, 0.015, 1.465], [3.04, 8.986, 7.462], [2.364, 6.047, 2.946], [1.472, 1.426, 3.937], [9.469, 3.669, 10.166], [0.999, 7.802, 0.354], [1.129, 2.083, 10.2], [0.993, 4.71, 0.973], [5.083, 9.303, 9.557]], "O": [[9.465, 2.233, 2.857], [7.764, 1.464, 9.605], [6.772, 3.423, 0.559], [7.733, 6.376, 7.615], [2.759, 9.58, 3.416], [7.599, 1.019, 1.569], [8.033, 5.008, 2.88], [10.328, 6.448, 2.556], [5.461, 1.181, 10.62], [8.978, 6.419, 0.319], [7.527, 4.008, 5.56], [5.292, 5.238, 6.94], [5.114, 6.424, 3.282], [6.802, 2.204, 3.785], [1.665, 1.195, 7.779], [4.415, 4.029, 3.638], [8.392, 0.189, 4.043], [5.642, 10.218, 7.011], [3.534, 7.172, 10.005], [7.498, 1.404, 6.511], [7.717, 3.494, 8.057], [3.089, 0.385, 10.236], [3.69, 7.449, 5.214], [10.216, 2.418, 5.407], [4.503, 0.797, 3.972], [0.24, 4.89, 6.839], [4.452, 3.653, 8.906], [0.301, 9.394, 3.665], [5.406, 2.743, 6.583], [8.07, 7.687, 3.216], [6.325, 7.162, 5.512], [5.342, 9.001, 3.913], [4.585, 9.934, 1.593], [6.136, 6.497, 10.113], [10.434, 7.776, 8.248], [4.113, 5.114, 1.205], [9.855, 1.843, 8.206], [9.375, 6.104, 4.973], [1.224, 7.783, 5.67], [9.637, 8.881, 1.248], [3.009, 2.131, 1.585], [9.288, 10.012, 7.131], [8.192, 8.984, 9.132], [5.367, 7.62, 7.906], [1.474, 4.295, 9.048], [0.521, 4.057, 3.661]], "Si": [[1.726, 4.882, 7.482], [2.108, 1.228, 0.679], [0.418, 9.456, 0.472], [5.022, 7.555, 9.633], [2.62, 7.641, 6.502], [0.978, 5.169, 2.545], [0.518, 3.755, 10.32], [8.759, 6.318, 3.522], [8.014, 1.449, 3.089], [3.945, 5.351, 2.792], [6.886, 1.818, 0.345], [1.356, 10.501, 3.178], [10.137, 7.262, 1.008], [0.518, 1.067, 8.904], [5.135, 7.498, 4.485], [8.747, 2.708, 9.049], [4.618, 9.266, 7.821], [4.328, 10.029, 3.189], [4.566, 10.463, 0.057], [6.296, 6.509, 6.994], [7.053, 2.966, 6.671], [9.67, 9.176, 8.46], [0.12, 2.474, 3.836], [4.411, 3.916, 7.283]]}}, "run_times": ["melt and quench on the learned potential PET-MAD-S 1.6 (with VASP's single points, to correct its pressure), 6 runs (95 to 100 atoms): 4,976 to 5,059 s each on 4 vCPUs (AMD EPYC).", "r²SCAN+rVV10 relaxation in VASP, 6 runs (95 to 100 atoms): 266 to 344 s each on 16 vCPUs (AMD EPYC).", "r²SCAN response to a field in VASP, 4 runs (95 to 100 atoms): 356 to 996 s each on 16 vCPUs (AMD EPYC, Intel Xeon).", "r²SCAN+rVV10 force constants in VASP, 4 runs (95 to 100 atoms): 334 to 1,043 s each on 16 vCPUs (AMD EPYC, Intel Xeon).", "r²SCAN+rVV10 elastic constants in VASP, 6 runs (95 to 100 atoms): 812 to 981 s each on 16 vCPUs (AMD EPYC, Intel Xeon).", "HSE06 levels in VASP, 4 runs (95 to 100 atoms): 80 to 234 s each on 16 vCPUs (AMD EPYC, Intel Xeon).", "r²SCAN optical spectrum in VASP, 4 runs (95 to 100 atoms): 300 to 499 s each on 16 vCPUs (AMD EPYC, Intel Xeon)."]}